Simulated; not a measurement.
{"formula": "Nb3V", "space_group": "Cmcm", "property": "Bader charges", "method": {"name": "r²SCAN, with Bader's analysis of the density", "program": "our DFT code", "known_error": "In our tests on over 100 crystals, our DFT code's and VASP's mean charges of an element differed by 0.01 e in the median, and by about 0.3 e at most, in perchlorates, where our DFT code's match a calculation with all the electrons."}, "notes": ["A Bader charge is not an oxidation state: in a salt it's usually smaller, and in an alloy it also counts how the atoms share the space.", "Our own script averages the atoms' charges, and gives any maximum of the density on a bond between two like atoms of a non-metal or metalloid to those atoms.", "Electrons between the atoms, as in an electride, count as an atom's unless the density has a maximum there.", "The remaining notes are on the crystal's structure and ground state.", "r²SCAN can give a metal moments that are too large, or that the real one lacks, and can choose the wrong order."], "caution": "The crystal's structure or ground state is in some doubt; see the notes after the results.", "structure": {"cell": {"a": 9.203, "b": 9.149, "c": 3.261}, "sites": [["Nb", "4c", 0, 0.1281, 0.25], ["Nb", "8g", 0.2461, 0.3755, 0.25], ["V", "4c", 0, 0.6221, 0.25]], "relaxed_in": "r²SCAN", "starting_structure": "a calculated one from the Alexandria database"}, "values": {"mean_charges_e": {"Nb": -0.05, "V": 0.16}, "mean_basin_volumes_Å3": {"Nb": 18.1, "V": 14.4}}, "ground_state": {"method": "r²SCAN", "program": "our DFT code", "energy_above_hull_meV_per_atom": 58, "magnetic_order": "antiferromagnetic"}, "notes_on_the_results": {"notes": ["The remaining notes are on the crystal's structure and ground state.", "A non-collinear magnetic order, of which none was calculated, is likely to be lower.", "In its magnetic order, a distortion shifts atoms by up to 0.01 Å, which is averaged out in the structure that is given."]}, "run_times": {"this_property": ["Our DFT code, r²SCAN single point with Bader charges (16 atoms, 320 k-points, spin-polarised): 88 s on 16 vCPUs (Intel Xeon)."]}}